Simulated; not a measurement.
{"formula": "Ce2Zn5Sn", "space_group": "Cmcm", "property": "orbital make-up of the electronic states", "method": {"name": "r²SCAN, with Löwdin's projections of the states", "program": "our DFT code", "known_error": "In our tests on 61 crystals, our DFT code and VASP agreed within 0.05 eV on a centre and 1 point on a share nine times in ten, but another choice of orbitals often changes a share by 10 to 60% of itself, and typically moves a centre by 0.1 eV, or by 0.3 for an early metal's d and 0.7 for a metal's p."}, "notes": ["Our DFT code projects the states on free atoms' orbitals, made orthogonal by Löwdin's method, and our own script averages over energy, so counts and shares are approximate.", "A shell's centre is the mean energy of the middle 80% of its filled states, over all its element's atoms, and its marks are the means around their 10% and 90% points. Its count includes its share of the bonds, so a formally empty shell has one too.", "In our tests against measurement (in arXiv:1505.05245 and arXiv:2007.11150), r²SCAN put the d states of Zn and Cd 1.6 to 3.2 eV too high.", "Energies are from the Fermi level, and states are counted down to −12 eV, or −17 for Ce 5d, Zn 3d, Sn 5s and Sn 5p. A shell may have gaps between its marks, so its centre is a mean and needn't be a level. Weight in a distant band can pull a mark far out, and the centre too.", "Densities of states are of both spins, and are converged to about 5%, except beside narrow peaks and in dips. Those at the Fermi level are averaged over about 0.1 eV, so beside a steep edge they take in its tail.", "The rest of the states lies in shells that aren't named, such as most elements' outer s, or in no orbital, as between the atoms. Most metals' empty p shells aren't projected on, so their neighbours' counts and shares take in part of that weight.", "The d shell of Ce is wide enough to take in part of the neighbours' states, so its weight in the filled states and at the Fermi level can be too high.", "These states are calculated without spin–orbit coupling, which would split Ce 4f and Sn 5p.", "The remaining notes are on the crystal's structure and ground state.", "r²SCAN leaves the 4f electron of trivalent Ce at the Fermi level, which can make an insulator a metal. A partly filled 4f shell has several states in r²SCAN, and a calculation can end in one that is up to 0.1 eV per atom above the lowest.", "r²SCAN can give a metal moments that are too large, or that the real one lacks, and can choose the wrong order."], "structure": {"cell": {"a": 4.488, "b": 16.499, "c": 9.027}, "sites": [["Ce", "4a", 0, 0, 0], ["Ce", "4c", 0, 0.2063, 0.25], ["Zn", "4c", 0, 0.3952, 0.25], ["Zn", "8f", 0, 0.186, 0.6093], ["Zn", "8f", 0, 0.3421, 0.5145], ["Sn", "4c", 0, 0.5565, 0.25]], "relaxed_in": "r²SCAN", "starting_structure": "a measured one from the Crystallography Open Database"}, "values": {"filled_shells": {"Ce 5d": {"electrons_per_atom": 2.7, "centre_eV": -2.08, "lower_mark_eV": -6.4, "upper_mark_eV": -0.3}, "Ce 4f": {"electrons_per_atom": 1.2, "centre_eV": -0.32, "lower_mark_eV": -1.2, "upper_mark_eV": -0.1}, "Zn 3d": {"electrons_per_atom": 9.9, "centre_eV": -7.35, "lower_mark_eV": -7.8, "upper_mark_eV": -6.9}, "Sn 5s": {"electrons_per_atom": 1.4, "centre_eV": -7.5, "lower_mark_eV": -8.6, "upper_mark_eV": -4.0}, "Sn 5p": {"electrons_per_atom": 3.4, "centre_eV": -2.11, "lower_mark_eV": -4.8, "upper_mark_eV": -0.8}}, "states_at_the_fermi_level_per_eV_per_atom": 0.59, "mean_states_per_eV_per_atom_in_ranges_from_the_fermi_level": {"−1.5 to 0 eV": 0.71, "−0.3 to 0 eV": 0.91, "0 to 0.3 eV": 0.46, "0 to 1.5 eV": 1.3}, "shares_at_the_fermi_level_percent": {"Ce 4f": 42, "Ce 5d": 31, "Sn 5p": 4, "Zn 3d": 1, "the rest": 23}, "states_at_the_fermi_level_per_eV_per_atom_of_its_element": {"Ce 5d": 0.73, "Ce 4f": 0.98, "Zn 3d": 0.008, "Sn 5s": 0.009, "Sn 5p": 0.17}}, "ground_state": {"method": "r²SCAN", "program": "our DFT code", "energy_above_hull_meV_per_atom": 0, "magnetic_order": "ferromagnetic"}, "notes_on_the_results": {"notes": ["Within 1.5 eV of the Fermi level the density of states, per eV and atom and averaged over about 0.1 eV, is highest (4.61) at the upper end of that range. Within 1.5 eV of the Fermi level it is lowest (0.39) at +0.35 eV."]}, "run_times": {"this_property": ["Our DFT code, r²SCAN single point with density of states (16 atoms, 256 k-points, 1,800-point k-mesh for the density of states, spin-polarised): 9.1 min on 16 vCPUs (AMD EPYC)."]}}